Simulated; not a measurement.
{"formula": "CsTlPbF4", "space_group": "I4mm", "property": "spin–orbit splittings at the band edges", "method": {"name": "r²SCAN with spin–orbit coupling", "program": "dft", "known_error": "In our tests on 11 semiconductors with no atom heavier than tellurium, r²SCAN's split-off energies were typically 5% under the measured ones (in Carrier and Wei, arXiv:cond-mat/0403409), while its gaps are usually too narrow, and its spin splittings have had only one test against measurement (Sakano et al., arXiv:1205.3005)."}, "notes": ["The bands, and so the gap, were made self-consistent with spin–orbit coupling, with no atom moved.", "Coordinates of k are in the reciprocal axes of the conventional cell.", "The remaining notes are on the crystal's structure and ground state.", "Without spin–orbit coupling, the gap in r²SCAN of a halide of Tl or Pb is typically about 10% too narrow.", "With spin–orbit coupling a gap in r²SCAN is usually too narrow, so it needn't be nearer the real one than the gap without."], "values": {"r²SCAN_gap_without_the_coupling_eV": 3.29, "r²SCAN_gap_with_the_coupling_eV": 2.94, "valence_top_at": "near k = (0.51, 0.49, 0.01)", "conduction_bottom_at": "near k = (0.53, 0.46, 0.01)", "valence_spin_splitting_meV": 9, "valence_spin_splitting_coefficient_α_eV_Å": 0.31, "conduction_spin_splitting_meV": 120, "conduction_spin_splitting_coefficient_α_eV_Å": 0.94}, "structure": {"cell": {"a": 4.782, "c": 14.437}, "sites": [["Cs", "2a", 0, 0, 0], ["Tl", "2a", 0, 0, 0.2947], ["Pb", "2a", 0, 0, 0.6492], ["F", "2a", 0, 0, 0.4641], ["F", "2a", 0, 0, 0.8065], ["F", "4b", 0, 0.5, 0.1592]], "relaxed_in": "r²SCAN", "starting_structure": "a calculated one from the Alexandria database"}, "ground_state": {"method": "r²SCAN", "program": "dft", "energy_above_hull_meV_per_atom": 70, "magnetic_order": "none"}, "notes_on_the_results": {"notes": ["Without the coupling, neither edge is a threefold level that lies clear of the other bands, so no split-off energy is given.", "Spins at the valence edge: the band's two branches lie 9.1 meV apart. The edge lies 0.015 Å⁻¹ from the zone-boundary point k = (0.5, 0.5, 0), where time reversal makes them meet, and 2.5 meV higher than the band there. Near that point they part by 2αk, with a linear coefficient α of 0.31 eV Å along [1 −1 0], 0.27 along [1 1 0], and next to nothing at right angles to both. The spins circle round the point at right angles to k, in Rashba's pattern. Their component along any one axis makes up at most 58% of their squared length, with each direction of k weighted by its splitting squared. The points that are equivalent to it, or nearly, have other axes, and over them all the share is 50%. Rashba's pattern makes up 99% of the spins' squared length, with the same weights.", "Spins at the conduction edge: the band's two branches lie 123 meV apart. The edge lies 0.069 Å⁻¹ from the zone-boundary point k = (0.5, 0.5, 0), where time reversal makes them meet, and 31 meV lower than the band there. Near that point they part by 2αk, with a linear coefficient α of 0.94 eV Å along [1 −1 0], 0.34 along [1 1 0], and next to nothing at right angles to both. The spins keep mostly to one axis, along [1 1 0]. Their component along it makes up 93% of their squared length, with each direction of k weighted by its splitting squared. The points that are equivalent to it, or nearly, have other axes, and over them all the share is 50%. Rashba's pattern makes up 24% of the spins' squared length, with the same weights."]}, "run_times": {"this_property": ["r²SCAN+SOC single point with band energies (7 atoms, 75 k-points, with a search for the band edges over many further k-points): 8 s on 16 vCPUs (AMD EPYC)."]}}